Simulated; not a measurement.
{"title": "The residual resistivity of amorphous Ta48Si12N40", "composition, at.%": {"Ta": 47.9, "Si": 12.1, "N": 40.0}, "series": ["The residual resistivity of amorphous Ta–Si–N with Ta:Si about 4:1", "The residual resistivity of amorphous Ta–Si–N with about 40 at.% N"], "method": "The Kubo–Greenwood formula, summed by our own script on the levels and velocities of plane-wave PAW DFT in VASP 6.6.1, in r²SCAN, PBEsol and LDA, all on structures that PBEsol relaxed at 520 eV on 2×2×2 k-points. Each method has one self-consistent run on each cell, on 8 other inequivalent k-points, at 400 eV, with a Gaussian smearing of 0.1 eV and the PBE PAW datasets N, Si and Ta. The runs have no spin, and no moments were tried. A periodic cell conducts perfectly by itself, so each one's conductivity, as a mean over directions, was summed with an added scattering rate η of 0.1 to 0.5 eV (a Lorentzian's half width), and fitted to 1/(ρ + aη) + cη. The result is the cells' mean ρ, and the extrapolation is our own. The atoms are at rest, so it leaves out phonons, as well as grain boundaries, surfaces, spin–orbit coupling and localisation beyond the cell.", "structures found by": "Three glasses of 140 atoms in a cube were quenched on the learned potential PET-MAD-XS, which has no spin, with every mass set to 40 u. Each random packing was held at 4200 K for 4 ps, cooled to 1260 K at a fixed volume, in 20 ps, and then further at zero pressure. The learned potential PET-MAD relaxed its atoms, and PBEsol then relaxed those and its volume. That is a far faster quench than any real one, and a deposited film may be less dense, differently ordered, partly crystalline or of several phases.", "our tests": "We haven't tested the size of the glass's cell, or the speed of its quench.", "lab check": "This method missed its lab check on glasses. r²SCAN (or PBEsol, for one with moments) was off by a factor of 1.5 on average, where our limit for passing is 1.35, against the measured resistivities of 14 amorphous alloys of transition metals with Si, Al or N. It was too low for 12 of them, and sevenfold too low for the richest in Si. It also put two of Ti with Si in the wrong order, among three pairs that differ only in composition. All were of two elements, only one had N, and none had Cu, Ru, Rh, Ir, B, C, O or two transition metals.", "doubts": ["Some of these results are doubtful; see the notes after them."], "results": {"r²SCAN": {"the residual resistivity, in µΩ·cm": 279, "the same from each cell alone, µΩ·cm": [246, 283, 308], "the same from η of 0.2 to 0.6 eV, µΩ·cm": 275, "states at the Fermi level, per eV and atom": 0.32}, "PBEsol": {"the residual resistivity, in µΩ·cm": 257, "the same from each cell alone, µΩ·cm": [228, 257, 286], "the same from η of 0.2 to 0.6 eV, µΩ·cm": 254, "states at the Fermi level, per eV and atom": 0.36}, "LDA": {"the residual resistivity, in µΩ·cm": 255, "the same from each cell alone, µΩ·cm": [227, 256, 283], "the same from η of 0.2 to 0.6 eV, µΩ·cm": 252, "states at the Fermi level, per eV and atom": 0.36}}, "the methods' range, as % of their mean": 9, "each element's rough share of the states at the Fermi level within the atoms' spheres, in r²SCAN, %": {"Ta": 87, "Si": 3, "N": 10}, "the relaxed cells, in PBEsol": {"density, g/cm³": 12.1, "shortest and typical distance from an atom of the first element to the nearest of the second, Å": {"Si–Si": [2.22, 2.62], "Si–N": [1.77, 2.96], "Si–Ta": [2.42, 2.57], "N–N": [2.31, 2.64], "N–Ta": [1.92, 2.05], "Ta–Ta": [2.66, 2.87]}}, "the first cell": {"vectors, Å": [[12.272, 0.0, 0.0], [0.0, 12.272, 0.0], [0.0, 0.0, 12.272]], "atoms, Å": [["N", 8.66, 6.63, 4.38], ["N", 7.3, 9.06, 9.51], ["N", 10.24, 11.74, 5.94], ["N", 10.91, 2.08, 5.18], ["N", 3.54, 9.9, 4.85], ["N", 5.67, 4.46, 11.62], ["N", 3.18, 6.44, 2.73], ["N", 8.95, 9.37, 7.04], ["N", 7.51, 11.92, 10.87], ["N", 10.87, 7.29, 6.1], ["N", 0.71, 3.47, 11.68], ["N", 7.63, 9.49, 4.47], ["N", 1.79, 9.64, 10.1], ["N", 10.67, 7.38, 11.35], ["N", 1.53, 7.86, 4.38], ["N", 9.89, 1.11, 11.84], ["N", 4.81, 1.75, 0.24], ["N", 2.43, 4.72, 5.09], ["N", 11.22, 4.47, 6.41], ["N", 5.28, 8.18, 3.13], ["N", 0.38, 9.19, 6.9], ["N", 7.57, 11.61, 7.92], ["N", 2.05, 6.82, 6.91], ["N", 1.11, 5.39, 1.64], ["N", 0.96, 4.92, 8.59], ["N", 10.74, 9.87, 4.28], ["N", 3.27, 0.78, 7.3], ["N", 9.5, 4.15, 4.32], ["N", 10.51, 11.03, 1.4], ["N", 7.61, 3.22, 2.56], ["N", 5.25, 10.46, 7.9], ["N", 6.17, 11.67, 5.45], ["N", 7.42, 6.87, 11.2], ["N", 0.81, 12.09, 7.09], ["N", 10.74, 4.41, 9.88], ["N", 6.83, 6.04, 2.53], ["N", 3.1, 1.18, 3.87], ["N", 5.27, 4.61, 5.07], ["N", 5.02, 4.76, 1.89], ["N", 3.84, 7.66, 9.84], ["N", 2.85, 2.02, 10.04], ["N", 5.12, 2.44, 2.95], ["N", 12.23, 4.44, 3.71], ["N", 4.57, 7.25, 0.07], ["N", 2.96, 8.86, 1.41], ["N", 0.92, 0.0, 9.97], ["N", 0.87, 2.38, 7.02], ["N", 0.82, 11.92, 4.42], ["N", 10.13, 1.15, 2.67], ["N", 2.62, 10.3, 7.5], ["N", 3.09, 4.21, 11.79], ["N", 0.27, 7.94, 1.54], ["N", 2.51, 3.3, 2.46], ["N", 8.06, 1.86, 5.18], ["N", 11.91, 7.18, 8.75], ["N", 1.41, 6.85, 11.11], ["Si", 4.52, 1.82, 6.52], ["Si", 4.55, 10.55, 11.29], ["Si", 9.51, 1.57, 8.29], ["Si", 4.12, 4.72, 8.58], ["Si", 5.49, 8.01, 6.29], ["Si", 1.29, 9.45, 1.4], ["Si", 10.46, 4.45, 1.13], ["Si", 5.75, 6.41, 7.98], ["Si", 8.36, 5.39, 7.58], ["Si", 8.43, 4.05, 11.95], ["Si", 9.9, 7.4, 2.49], ["Si", 4.93, 11.39, 2.02], ["Si", 1.56, 12.23, 1.28], ["Si", 7.44, 12.05, 2.22], ["Si", 7.9, 9.04, 0.76], ["Si", 6.44, 2.34, 9.07], ["Si", 10.67, 10.39, 10.06], ["Ta", 7.07, 5.97, 5.53], ["Ta", 0.77, 10.6, 8.51], ["Ta", 10.82, 8.72, 7.8], ["Ta", 10.85, 2.99, 3.34], ["Ta", 8.84, 3.68, 9.26], ["Ta", 3.11, 4.89, 1.39], ["Ta", 1.3, 1.42, 11.48], ["Ta", 6.97, 0.96, 6.7], ["Ta", 9.61, 11.32, 7.8], ["Ta", 10.97, 3.0, 11.33], ["Ta", 9.11, 11.36, 12.18], ["Ta", 3.87, 5.92, 6.24], ["Ta", 2.86, 8.6, 11.59], ["Ta", 5.62, 10.07, 4.09], ["Ta", 6.04, 3.17, 1.16], ["Ta", 8.68, 1.97, 1.33], ["Ta", 3.73, 9.52, 8.98], ["Ta", 0.67, 10.83, 11.49], ["Ta", 0.02, 8.31, 10.37], ["Ta", 1.68, 1.25, 8.53], ["Ta", 5.16, 0.67, 4.16], ["Ta", 6.62, 3.06, 4.34], ["Ta", 4.56, 2.89, 10.82], ["Ta", 10.74, 5.8, 4.64], ["Ta", 10.86, 9.03, 0.66], ["Ta", 0.7, 3.72, 5.48], ["Ta", 8.07, 1.6, 10.94], ["Ta", 6.04, 3.88, 7.1], ["Ta", 7.35, 7.91, 3.03], ["Ta", 1.89, 1.01, 5.64], ["Ta", 9.38, 8.41, 5.16], ["Ta", 5.83, 8.08, 10.67], ["Ta", 6.3, 6.04, 0.55], ["Ta", 2.24, 8.71, 6.23], ["Ta", 5.07, 6.03, 3.5], ["Ta", 9.34, 3.31, 6.2], ["Ta", 11.32, 0.79, 1.05], ["Ta", 11.44, 1.04, 6.79], ["Ta", 12.0, 10.74, 5.71], ["Ta", 3.24, 8.36, 3.35], ["Ta", 7.9, 7.82, 7.97], ["Ta", 0.69, 3.29, 1.45], ["Ta", 7.04, 10.16, 6.53], ["Ta", 9.48, 0.66, 4.51], ["Ta", 12.0, 8.36, 3.54], ["Ta", 0.06, 6.4, 0.32], ["Ta", 5.17, 8.93, 1.13], ["Ta", 8.96, 8.61, 10.68], ["Ta", 11.7, 3.48, 8.24], ["Ta", 6.07, 0.19, 0.02], ["Ta", 3.46, 1.61, 1.82], ["Ta", 12.05, 10.99, 2.79], ["Ta", 10.11, 6.33, 9.44], ["Ta", 9.21, 10.12, 2.89], ["Ta", 6.47, 10.82, 9.53], ["Ta", 11.12, 0.6, 10.12], ["Ta", 0.06, 6.16, 7.05], ["Ta", 9.16, 6.54, 0.21], ["Ta", 8.56, 5.08, 2.8], ["Ta", 4.12, 11.3, 6.43], ["Ta", 6.77, 5.2, 9.98], ["Ta", 3.64, 3.16, 4.38], ["Ta", 2.69, 11.46, 3.62], ["Ta", 1.88, 3.9, 10.09], ["Ta", 1.41, 5.9, 3.71], ["Ta", 2.12, 6.57, 9.0], ["Ta", 4.05, 5.81, 10.93]]}, "notes_on_the_results": {"doubts": ["Its Si atoms have on average 0.2 N within 2.2 Å. So fast a quench keeps much of the melt's chemical order, and a real film may have more such bonds, and another resistivity."]}, "run_times": ["melting and quenching, on the learned potential PET-MAD-XS, 3 runs (140 atoms): 1,257 to 1,285 s each on 4 vCPUs (AMD EPYC).", "relaxations with the learned potential PET-MAD, and not DFT, 3 runs (140 atoms): 28 to 50 s each on 4 vCPUs (AMD EPYC, Intel Xeon).", "PBEsol relaxation, in VASP, 8 runs (140 atoms): 353 to 2,224 s each on 32 vCPUs (AMD EPYC, Intel Xeon).", "r²SCAN single point with optical matrix elements, in VASP, 3 runs (140 atoms): 630 to 643 s each on 32 vCPUs (AMD EPYC, Intel Xeon).", "PBEsol single point with optical matrix elements, in VASP, 3 runs (140 atoms): 360 to 453 s each on 32 vCPUs (AMD EPYC, Intel Xeon).", "LDA single point with optical matrix elements, in VASP, 3 runs (140 atoms): 372 to 594 s each on 32 vCPUs (AMD EPYC, Intel Xeon)."]}